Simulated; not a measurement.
{"formula": "CsSrBr3", "space_group": "Pnma", "property": "refractive index and optical absorption", "method": {"name": "r²SCAN+rVV10 by independent particles, moved to HSE06's gap, without excitons, local fields, phonons or spin–orbit coupling", "program": "dft", "known_error": "In our tests on 54 crystals with direct gaps over 1.2 eV, it missed the refractive index measured below the gap by 3% on average, while Abbe numbers were about a quarter too high, and absorption near the edge was often only half the measured."}, "notes": ["The onsets rest on HSE06's gap, which is too narrow in such halides, and leave out excitons, which lower a real edge and so take back part of that error. In our tests on five, that gap lay from 1.5 eV under the measured edge of absorption to 0.3 above it.", "The remaining notes are on the crystal's structure and ground state.", "The gap of a halide in r²SCAN+rVV10 is typically 25 to 35% too narrow, by our tests."], "caution": "Some of these results are doubtful; see the notes after them.", "structure": {"cell": {"a": 8.429, "b": 11.752, "c": 8.038}, "sites": [["Cs", "4c", 0.0648, 0.25, 0.48], ["Sr", "4a", 0, 0, 0], ["Br", "4c", 0.4888, 0.25, 0.5743], ["Br", "8d", 0.1987, 0.5384, 0.6941]], "relaxed_in": "r²SCAN+rVV10", "starting_structure": "a calculated one from the Materials Project"}, "values": {"refractive_index_at_long_wavelengths": 1.69, "electronic_permittivity": 2.86, "refractive_index_at_589_nm": 1.72, "birefringence_at_long_wavelengths": 0.004, "birefringence_at_589_nm": 0.005, "abbe_number": 37, "onset_of_direct_absorption_at_1_per_μm_eV": 5.92, "onset_above_band_gap_eV": 0.06, "onset_of_direct_absorption_at_10_per_μm_eV": 6.63, "direct_absorption_at_589_nm_per_μm": 0, "efficiency_of_an_ideal_solar_cell_0.5_μm_thick_by_direct_absorption_percent": 0.0}, "ground_state": {"method": "r²SCAN+rVV10", "program": "dft", "energy_above_hull_meV_per_atom": 19, "magnetic_order": "none"}, "notes_on_the_results": {"notes": ["Every transition is moved up by 0.59 eV, which makes the least direct gap 5.88 eV, as in HSE06. That is also its band gap, to within 0.02 eV.", "The transition across r²SCAN+rVV10's least direct gap, at Γ, is allowed: its Kane energy 2|p|²/m is 8.47 eV, as a mean over polarisations (9.0 along a, 8.6 along b and 7.7 along c). That is summed over the 5 transitions within about 0.03 eV of the lowest.", "The polarisations' onsets lie close together: their spread, from where one reaches 1 per μm to where all do, is 0.04 eV.", "Up to 13 eV, the mean ε₂, smoothed by 0.1 eV, has peaks of 4.9 at 7.7 eV and 3.6 at 9.9 eV.", "Spin–orbit coupling, which is left out, narrows the least direct gap by 0.17 eV, and may move the onsets by as much."]}, "run_times": {"this_property": ["HSE06 single point with band energies (20 atoms, 8 k-points, bands at 5 k-points): 17 s on 32 vCPUs (AMD EPYC).", "r²SCAN+rVV10 single point with independent-particle optics (20 atoms, 24 k-points, 12-point k-mesh for the optics, 233 bands, k·p interpolation between the k-points): 5.2 min on 4 vCPUs (Intel Xeon).", "r²SCAN+rVV10 single point with independent-particle optics (20 atoms, 24 k-points, 1 k-point for the optics, 90 empty bands): 2.1 min on 4 vCPUs (Intel Xeon).", "Together these used 39 vCPU-minutes."]}}